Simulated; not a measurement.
{"formula": "LaFeIn", "space_group": "C2/m", "property": "altermagnetism and spin splitting", "method": {"name": "r²SCAN", "program": "dft", "known_error": "Its classing of a given order agreed with a second analysis for all 137 antiferromagnets in our tests, so it is as sure as the calculated order and structure."}, "notes": ["These values belong to the calculated collinear order, which may well not be the real one, and another order would have others.", "The remaining notes are on the crystal's structure and ground state.", "r²SCAN puts the magnetic metals Cr, Fe and Co too low in energy beside many of their compounds, so one that has been made can seem unstable, most of all where that element is among its competing phases.", "r²SCAN can give a metal moments that are too large, or that the real one lacks, and can choose the wrong order."], "values": {"is_altermagnet": false, "largest_spin_moment_within_a_sphere_μB": 2.5}, "structure": {"cell": {"a": 13.034, "b": 4.375, "c": 5.299, "beta": 106.75}, "sites": [["La", "4i", 0.1266, 0, 0.3238], ["Fe", "4i", 0.2135, 0, 0.8992], ["In", "4i", 0.4183, 0, 0.2066]], "relaxed_in": "r²SCAN", "starting_structure": "a calculated one from the Alexandria database"}, "ground_state": {"method": "r²SCAN", "program": "dft", "energy_above_hull_meV_per_atom": 234, "magnetic_order": "antiferromagnetic"}, "notes_on_the_results": {"notes": ["In the calculated order, spins are parallel out to 5.30 Å, and opposed in all of the Fe–Fe pairs at 5.94 Å and in all at 5.96 Å. The real crystal's pattern can be another.", "It isn't an altermagnet, since a translation takes one spin's atoms to the other's, which makes the two spins' bands the same at every k-point. None of the orders that were searched is one."]}}